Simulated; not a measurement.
{"formula": "Bi2CuSnS5", "space_group": "Cmc2_1", "property": "surface energy and work function", "of": {"face": "(1 0 0)", "termination": "Bi2CuSnS5, with Bi2CuSnS5 at 1.95 Å beneath it as cut"}, "method": {"name": "r²SCAN on a slab", "program": "dft", "known_error": "In our r²SCAN tests, work functions were 0.2 eV too low on average and up to 0.7 (37 faces of 16 crystals), and five elements' mean surface energies within 21% of measurement; compounds' are untested."}, "notes": ["The surface stress is rough: in our test on one face of a metal, it went from 0.8 to 1.9 N/m with the mesh and the thickness.", "The slab is bare and stoichiometric. A learned potential (PET-OMat) chose its cut and starting positions, from which r²SCAN relaxed it, with its middle held. A reconstruction may have been missed, and no other thickness was tried.", "The values leave out spin–orbit coupling."], "caution": "Some of these results are doubtful; see the notes after them.", "structure": {"cell": {"a": 3.896, "b": 17.137, "c": 12.435}, "sites": [["Bi", "4a", 0, 0.0983, 0], ["Bi", "4a", 0, 0.1422, 0.432], ["Cu", "4a", 0, 0.4973, 0.733], ["Sn", "4a", 0, 0.2024, 0.7353], ["S", "4a", 0, 0.0514, 0.795], ["S", "4a", 0, 0.2901, 0.0914], ["S", "4a", 0, 0.2931, 0.3921], ["S", "4a", 0, 0.366, 0.7792], ["S", "4a", 0, 0.4962, 0.0475]], "relaxed_in": "r²SCAN", "starting_structure": "a calculated one from the Alexandria database", "slab": {"atoms": 108, "thickness_A": 11.7, "surface_cell": {"a": 12.44, "b": 17.14, "gamma": 90.0}}}, "values": {"surface_energy_J_per_m2": 0.31, "work_function_eV": 4.88, "tensile_surface_stress_averaged_over_directions_N_per_m": 0.5, "outer_atoms_move_out_from_slab_middle_A": {"S": {"least": -0.11, "greatest": 0.18}, "Sn": 0.11, "Bi": -0.11, "Cu": -0.58}}, "ground_state": {"method": "r²SCAN", "program": "dft", "energy_above_hull_meV_per_atom": 69, "magnetic_order": "none"}, "notes_on_the_results": {"notes": ["The atoms of so soft a crystal can stay where the learned potential left them, with forces under the limit, so the outer atoms' moves are unsure.", "The cut breaks 7.5 Bi–S (2.68 to 3.01 Å), 3.8 Sn–S (2.65 to 2.76 Å) and 1.9 Cu–S (2.29 Å) bonds per nm², besides 1.9 Bi–S (3.39 Å) contacts, for the two new faces together."]}, "run_times": {"this_property": ["The learned potential PET-OMat, first guess at the structure, which DFT may not use (18 atoms): 12 s on 4 vCPUs (AMD EPYC).", "The learned potential PET-OMat, screening and relaxations of candidate slabs, 3 runs (at most 112 atoms): from 52 s (1 face) to 6.3 min (14 faces) on 16 vCPUs, summing to 8.4 min.", "r²SCAN relaxation in a fixed cell, 5 runs (cell with vacuum): from 51 s (36 atoms, 30 k-points, 6 steps) to 2.5 min (108 atoms, 9 k-points, 7 steps) on 16 vCPUs, summing to 7.5 min.", "r²SCAN single point, 9 runs: from 24 s (18 atoms, 98 k-points, cell with vacuum) to 3.7 min (108 atoms, 20 k-points, cell with vacuum) on 16 vCPUs (AMD EPYC), summing to 12 min.", "Together these used 7.4 vCPU-hours.", "These runs were for 5 cuts of its faces together."]}}